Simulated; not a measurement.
{"formula": "InF3", "space_group": "R-3c", "property": "electric field gradients and quadrupole couplings", "method": {"name": "r²SCAN", "program": "dft", "known_error": "In our tests on 74 crystals, 83 quadrupole couplings of various elements lay typically 10% from the measured ones, and within 25% four times in five, though small ones can be far off."}, "notes": ["The gradients are for atoms at rest. Vzz is the tensor's principal value of largest size. A coupling is the size of eQVzz/h, for the isotope's tabulated quadrupole moment Q (Stone, IAEA, INDC(NDS)-0833, 2021).", "Spin–orbit coupling is left out, which can move the gradients at and beside In. In our tests it moved some heavy elements' by next to nothing, and Bi's in Bi₂Se₃ by over half.", "The remaining notes are on the crystal's structure and ground state.", "The gap of a halide in r²SCAN is typically 25 to 35% too narrow, by our tests."], "values": {"sites": {"In": {"Vzz_1e21_V_per_m2": -1.48, "asymmetry": 0.0, "Vzz_axis": "along c", "isotope": "115In", "quadrupole_coupling_size_MHz": 27.6, "highest_NQR_line_MHz": 4.6}, "F": {"Vzz_1e21_V_per_m2": 12.0, "asymmetry": 0.27}}}, "structure": {"cell": {"a": 5.296, "c": 14.602}, "sites": [["In", "6b", 0, 0, 0], ["F", "18e", 0.3671, 0, 0.25]], "relaxed_in": "r²SCAN", "starting_structure": "a measured one from the Crystallography Open Database"}, "ground_state": {"method": "r²SCAN", "program": "dft", "energy_above_hull_meV_per_atom": 0, "magnetic_order": "none"}, "notes_on_the_results": {"notes": ["By Löwdin's projections, In's p orbital along the axis of Vzz holds 0.31 electrons, and the two across it 0.30 each on average. These counts move charge from anions to cations, so they compare only between sites with like neighbours, and to about 0.03 electron. So small an imbalance says little about the gradient."]}, "run_times": {"this_property": ["r²SCAN single point with electric field gradients (8 atoms, 7×7×7 k-mesh): 3 s on 4 vCPUs (AMD EPYC).", "r²SCAN single point (8 atoms, 7×7×7 k-mesh): 3 s on 4 vCPUs (AMD EPYC).", "Together these used 24 vCPU-seconds."]}}